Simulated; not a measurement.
{"formula": "SrCaMnTiO6", "space_group": "P4mm", "property": "band gap", "method": {"name": "HSE06, without phonons or spin–orbit coupling", "program": "dft", "known_error": "In our tests on 44 magnetic insulators of 3d metals, HSE06 missed the measured gap, mostly an edge of absorption, by 0.7 eV on average, and was usually too wide."}, "notes": ["Whether the gap is direct is judged in the zone of the magnetic cell, which is twice as large as the crystal's primitive cell and folds its bands.", "The remaining notes are on the crystal's structure and ground state.", "r²SCAN+U can choose the wrong magnetic order, or give one to a crystal that really has none."], "caution": "The crystal's structure or ground state is in some doubt; see the notes after the results.", "structure": {"cell": {"a": 3.828, "c": 7.648}, "sites": [["Sr", "1a", 0, 0, 0], ["Ca", "1a", 0, 0, 0.4844], ["Mn", "1b", 0.5, 0.5, 0.2483], ["Ti", "1b", 0.5, 0.5, 0.7403], ["O", "1b", 0.5, 0.5, 0.0047], ["O", "1b", 0.5, 0.5, 0.4922], ["O", "2c", 0.5, 0, 0.2566], ["O", "2c", 0.5, 0, 0.7441]], "relaxed_in": "r²SCAN+U (U = 1.7 eV on Mn and 1.4 eV on Ti)", "starting_structure": "a calculated one from the Materials Project"}, "values": {"band_gap_eV": 1.76, "gap_type": "direct", "least_direct_gap_eV": 1.76, "sizes_of_the_largest_moments_within_atomic_spheres_μB": {"Mn": 2.53}}, "ground_state": {"method": "r²SCAN+U", "program": "dft", "energy_above_hull_meV_per_atom": 42, "band_gap_eV": 0.71, "magnetic_order": "antiferromagnetic"}, "notes_on_the_results": {"notes": ["The remaining notes are on the crystal's structure and ground state.", "Another structure of this formula, one from the Materials Project in space group P2_1, lies 31 meV per atom below the crystal."]}, "run_times": {"this_property": ["HSE06 single point with band energies (20 atoms, 32 k-points, bands at 1 k-point, spin-polarised): 22 s on 16 vCPUs (AMD EPYC)."]}}